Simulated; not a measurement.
{"material": "amorphous SiO₂/largely crystalline HfO₂ with an oxide layer of 50% Ga and 50% In, at 10.9×10¹⁴ cations/cm²", "family": "thinner and thicker dipole layers between amorphous silica and largely crystalline hafnia", "design": {"dopant": "In", "codopant": "Ga", "share": 50, "cations": 12}, "added_cations_1e14_per_cm2": {"Ga": 5.44, "In": 5.44}, "method": "Learned potentials made this structure. NEP89 quenched the two films, and PET-MAD relaxed them, and then, with every mass set to 25 u, melted the middle of the stack at 5000 K, held it at 3200 K for 4.5 ps, cooled it to 1400 K in 9 ps and then to 100 K, and relaxed it. r²SCAN at 500 eV (PAW, Γ point, dipole correction) then relaxed it for up to 12 steps, towards 0.12 eV/Å. Atoms tagged 0 stayed where the potentials put them, and those tagged 2 moved as one body. The undoped stacks' and crystalline oxides' values were calculated beforehand in the DFT code, with the same PAW files. A threshold shift is the vacuum step of a blank, which is the same stack with a layer of HfO₂, less this stack's. The blank's layer has as many cations as this one. What HSE06 adds to the blank is taken from a blank with eight. No cell was tested for whether bonds still join the silica to the hafnia.", "check_against_measurements": "At this dose the method failed its check. With La, Al and Y, mean shifts from the blank were 0.37 V off, where predicting no shift gives 0.29, though the three came out in the measured order. From the stack with no layer, which wasn't the check's zero, they were 0.20 V off. The measured values were interpolated or scaled from other doses, and the other elements and quantities are unchecked at this one. No measured shift was compared for Ga. No measured shift was compared for In.", "limits": "There is no silicon channel, gate metal or fixed charge, and the layer was put at the interface by hand. The potentials have no explicit long-range electrostatics. PET-MAD's energies favour large dipoles more than r²SCAN's do, so it probably exaggerates differences between layers. The slab's free faces can set its gap. The melt's height is fixed by an assumed volume for each oxide, which the added thickness mostly repeats.", "note": "This is one small glass. Its step scatters from glass to glass by 0.6 to 1.2 V, depending on the layer, so only the mean of many is a prediction. A state's shares are as the DFT code divides it among the atoms, and another division would give other shares.", "zero_of_the_shifts": "The blank only adds HfO₂ to HfO₂, which should shift nothing, yet its vacuum step lies 0.41 ± 0.05 V from that of the stack with no layer, for an unknown cause. So the zero of these shifts is unsure by about that much, and those from the blank were mostly more negative than the measured ones. This layer's mean shift is negative from the blank and positive from the stack with no layer, so the calculation doesn't show which way it moves a threshold.", "threshold_shift_of_all_cells_V": {"mean": -0.045, "standard_error": 0.074, "cells": 126, "mean_from_the_stack_with_no_layer": 0.359}, "r2SCAN": {"vacuum_step_hafnia_less_silica_eV": -2.606, "slab_gap_eV": 2.684, "highest_filled_state_shares": {"Si": 0.0, "O": 0.95, "Hf": 0.0, "Ga": 0.0, "In": 0.05}, "lowest_empty_state_shares": {"Si": 0.02, "O": 0.56, "Hf": 0.06, "Ga": 0.07, "In": 0.29}, "threshold_shift_V": 1.102, "largest_force_left_eV_per_angstrom": 0.128, "dopants": {"Ga": {"effective_coordination_number": 4.27, "oxygen_bond_angstrom": 1.884, "share_of_its_oxygens_on_Si": 0.25, "share_of_its_oxygens_on_Hf": 0.5}, "In": {"effective_coordination_number": 4.7, "oxygen_bond_angstrom": 2.125, "share_of_its_oxygens_on_Si": 0.25, "share_of_its_oxygens_on_Hf": 0.45}}, "Si_O_Si_bridges": 43, "oxygens_on_one_Si": 10, "O_O_bonds": 0}, "structure_from_the_learned_potentials": {"cell_angstrom": [10.5, 10.5, 30.0], "elements": "Si O O Si O O Si O O O O O O O O O O O Si Si O Si O O O O Si Si O O Si O O Si Si O Si O Si Si O O O O Si Si O O O O O O O Si Si O O O Si Si Si O O Si O O O Si O O O Si O O O O Hf O O O O Hf O O O O Hf O O O O O O Hf O Hf O O Hf O O O O Hf Hf Hf Hf Hf O Hf Hf Hf Hf O Hf Hf Hf O Hf O O O O Hf O Hf O O O O O O O O O O Hf O O Hf O Hf O O O O Ga O Ga O Ga O O In O Ga In In Ga In O O O O O O In Ga O O O In O O", "tags": "001001101000110110010000100110111011001001111000011011011100100101110101111211211112112222121222212212221121211121221122111221112212122211222112111111111111111111111111111111", "positions_angstrom": [[9.808, 4.388, 6.179], [6.827, 3.411, 7.972], [0.606, 4.788, 14.873], [0.954, 9.727, 6.626], [6.502, 7.398, 5.63], [4.937, 6.802, 10.069], [2.924, 4.472, 9.345], [2.878, 5.903, 8.535], [8.655, 7.511, 9.966], [0.759, 0.532, 5.64], [5.803, 4.938, 6.182], [9.678, 7.114, 7.634], [3.588, 3.623, 13.486], [4.498, 10.172, 11.448], [9.866, 4.404, 7.793], [2.958, 8.27, 9.433], [2.944, 1.578, 14.915], [4.779, 7.23, 7.467], [6.358, 0.833, 6.614], [8.21, 1.909, 10.489], [8.28, 4.0, 5.784], [10.03, 7.358, 6.071], [0.396, 3.266, 5.686], [7.738, 0.859, 7.513], [6.085, 4.546, 10.382], [0.888, 8.255, 5.945], [6.811, 3.658, 6.376], [9.838, 6.846, 10.929], [1.876, 10.047, 10.952], [4.859, 0.7, 7.33], [10.318, 4.121, 9.329], [3.148, 8.087, 12.13], [9.036, 3.229, 14.532], [3.263, 0.778, 7.764], [5.876, 3.384, 9.278], [5.073, 5.14, 15.14], [3.914, 7.117, 8.81], [10.159, 9.804, 7.648], [4.981, 4.313, 13.742], [6.037, 6.415, 6.825], [4.265, 3.652, 8.791], [9.255, 3.102, 10.037], [6.623, 2.122, 10.036], [1.456, 3.759, 9.318], [4.426, 9.038, 12.647], [0.844, 1.93, 6.491], [7.196, 6.24, 7.984], [6.655, 10.052, 5.633], [10.175, 5.834, 5.504], [3.426, 4.835, 10.866], [10.222, 5.452, 10.21], [2.39, 1.992, 7.054], [0.731, 7.7, 10.901], [3.192, 0.502, 10.931], [7.415, 8.677, 6.027], [9.275, 6.643, 12.414], [1.06, 2.671, 13.395], [3.329, 0.997, 9.382], [9.21, 0.554, 8.16], [8.287, 7.394, 8.402], [2.656, 2.282, 13.494], [6.299, 2.237, 5.769], [8.869, 8.301, 5.383], [2.15, 8.45, 10.877], [10.222, 1.77, 7.691], [5.274, 5.465, 12.61], [8.192, 1.679, 12.079], [4.924, 5.487, 11.01], [7.6, 8.695, 7.67], [8.88, 0.6, 9.741], [2.43, 9.941, 7.294], [0.154, 3.252, 14.584], [9.935, 2.885, 21.01], [9.287, 10.415, 17.055], [9.809, 0.188, 20.814], [6.22, 9.084, 24.606], [7.958, 7.019, 20.477], [7.841, 8.305, 15.428], [2.722, 9.086, 24.608], [9.637, 2.0, 18.814], [4.385, 0.225, 19.033], [9.593, 9.631, 18.931], [4.838, 7.749, 15.801], [4.467, 6.681, 22.603], [10.167, 6.767, 16.619], [7.776, 0.252, 19.083], [4.465, 2.683, 24.18], [9.719, 6.645, 24.564], [0.969, 9.406, 22.794], [2.719, 3.832, 24.617], [6.194, 8.167, 20.561], [6.216, 1.39, 24.55], [7.132, 3.332, 17.134], [2.719, 0.021, 23.074], [0.961, 1.435, 22.595], [6.221, 0.021, 23.078], [4.465, 1.43, 22.594], [9.713, 8.072, 20.458], [9.72, 0.025, 23.08], [9.72, 9.088, 24.612], [9.668, 5.611, 21.001], [4.47, 9.404, 22.788], [7.969, 1.434, 22.598], [4.471, 7.937, 24.184], [0.902, 1.603, 20.446], [8.17, 1.589, 20.517], [0.966, 2.683, 24.184], [6.231, 4.482, 18.911], [6.214, 3.832, 24.607], [0.914, 6.871, 20.469], [6.112, 9.607, 19.053], [9.543, 4.175, 19.43], [7.972, 7.937, 24.185], [0.944, 5.26, 19.181], [6.217, 5.272, 23.083], [2.718, 5.272, 23.09], [4.416, 6.887, 20.455], [4.233, 5.485, 18.901], [0.97, 7.939, 24.189], [9.717, 1.393, 24.555], [6.176, 0.578, 20.918], [2.543, 2.793, 20.433], [7.953, 8.318, 18.61], [9.719, 5.275, 23.091], [7.972, 6.683, 22.602], [2.701, 9.508, 19.092], [2.616, 0.234, 20.916], [4.981, 3.025, 19.407], [7.97, 4.157, 22.797], [7.973, 9.406, 22.792], [2.76, 5.546, 20.971], [2.719, 6.644, 24.561], [7.626, 3.369, 19.9], [2.715, 1.39, 24.545], [0.968, 4.159, 22.802], [6.222, 6.642, 24.555], [8.982, 2.192, 16.844], [2.635, 8.04, 20.54], [4.464, 4.154, 22.792], [7.967, 2.686, 24.184], [9.716, 3.834, 24.617], [4.316, 1.58, 20.511], [6.164, 5.588, 20.788], [0.965, 6.686, 22.607], [0.719, 8.239, 14.484], [6.008, 9.982, 16.946], [7.703, 9.986, 16.058], [0.896, 8.51, 18.591], [4.454, 9.544, 15.846], [2.975, 1.657, 12.035], [7.744, 2.16, 13.716], [1.383, 0.617, 18.674], [7.81, 1.137, 15.27], [8.133, 6.833, 17.022], [2.338, 3.491, 17.681], [2.77, 4.31, 19.363], [1.332, 8.217, 16.369], [2.146, 1.55, 16.808], [4.379, 6.668, 17.219], [1.05, 5.075, 16.927], [5.781, 8.175, 12.728], [4.425, 8.131, 18.674], [2.861, 9.839, 16.868], [6.299, 3.331, 14.028], [2.543, 6.574, 16.953], [0.329, 2.217, 15.899], [9.932, 6.664, 14.342], [6.722, 4.426, 15.732], [9.692, 4.063, 17.402], [7.803, 5.79, 15.082], [8.142, 5.684, 18.953], [6.297, 7.185, 14.377], [6.16, 5.893, 17.357], [4.205, 9.797, 14.071]]}, "structure_after_r2SCAN": {"cell_angstrom": [10.5, 10.5, 30.0], "elements": "Si O O Si O O Si O O O O O O O O O O O Si Si O Si O O O O Si Si O O Si O O Si Si O Si O Si Si O O O O Si Si O O O O O O O Si Si O O O Si Si Si O O Si O O O Si O O O Si O O O O Hf O O O O Hf O O O O Hf O O O O O O Hf O Hf O O Hf O O O O Hf Hf Hf Hf Hf O Hf Hf Hf Hf O Hf Hf Hf O Hf O O O O Hf O Hf O O O O O O O O O O Hf O O Hf O Hf O O O O Ga O Ga O Ga O O In O Ga In In Ga In O O O O O O In Ga O O O In O O", "tags": "001001101000110110010000100110111011001001111000011011011100100101110101111211211112112222121222212212221121211121221122111221112212122211222112111111111111111111111111111111", "positions_angstrom": [[9.808, 4.388, 6.179], [6.827, 3.411, 7.972], [0.708, 5.049, 14.455], [0.954, 9.727, 6.626], [6.502, 7.398, 5.63], [4.954, 6.803, 10.044], [2.924, 4.474, 9.34], [2.878, 5.903, 8.535], [8.683, 7.586, 9.942], [0.759, 0.532, 5.64], [5.803, 4.938, 6.182], [9.678, 7.114, 7.634], [3.563, 3.755, 13.38], [4.542, 10.256, 11.182], [9.866, 4.404, 7.793], [2.956, 8.276, 9.42], [2.896, 1.586, 14.589], [4.779, 7.23, 7.467], [6.358, 0.833, 6.614], [8.21, 1.91, 10.439], [8.28, 4.0, 5.784], [10.03, 7.358, 6.071], [0.396, 3.266, 5.686], [7.738, 0.859, 7.513], [6.059, 4.524, 10.437], [0.888, 8.255, 5.945], [6.811, 3.658, 6.376], [9.859, 6.91, 10.864], [1.901, 10.075, 10.969], [4.859, 0.7, 7.33], [10.314, 4.138, 9.324], [3.311, 8.161, 12.061], [9.083, 3.505, 14.21], [3.263, 0.778, 7.764], [5.874, 3.39, 9.279], [4.982, 5.032, 15.221], [3.914, 7.117, 8.81], [10.159, 9.804, 7.648], [4.942, 4.429, 13.708], [6.037, 6.415, 6.825], [4.265, 3.652, 8.791], [9.245, 3.124, 10.029], [6.617, 2.122, 10.021], [1.449, 3.78, 9.335], [4.623, 9.149, 12.381], [0.844, 1.93, 6.491], [7.196, 6.24, 7.984], [6.655, 10.052, 5.633], [10.175, 5.834, 5.504], [3.416, 4.869, 10.862], [10.204, 5.48, 10.213], [2.39, 1.992, 7.054], [0.8, 7.689, 10.967], [3.186, 0.556, 10.832], [7.415, 8.677, 6.027], [9.201, 6.814, 12.336], [1.075, 2.863, 13.054], [3.252, 1.086, 9.328], [9.21, 0.554, 8.16], [8.287, 7.394, 8.402], [2.643, 2.418, 13.243], [6.299, 2.237, 5.769], [8.869, 8.301, 5.383], [2.208, 8.482, 10.882], [10.222, 1.77, 7.691], [5.237, 5.634, 12.625], [8.201, 1.64, 12.02], [4.911, 5.517, 11.008], [7.6, 8.695, 7.67], [8.892, 0.595, 9.737], [2.43, 9.941, 7.294], [0.195, 3.526, 14.222], [10.17, 3.222, 20.617], [9.625, 10.614, 16.624], [10.025, 0.517, 20.388], [6.455, 9.433, 24.157], [8.214, 7.382, 20.056], [8.21, 8.547, 14.973], [2.957, 9.436, 24.159], [9.96, 2.331, 18.442], [4.627, 0.618, 18.552], [9.892, 9.937, 18.516], [5.198, 7.803, 15.288], [4.702, 7.03, 22.155], [10.393, 7.067, 16.224], [8.034, 0.663, 18.54], [4.7, 3.032, 23.731], [9.953, 6.994, 24.116], [1.204, 9.755, 22.346], [2.953, 4.181, 24.168], [6.482, 8.506, 20.164], [6.451, 1.739, 24.102], [7.311, 3.545, 16.868], [2.954, 0.37, 22.626], [1.196, 1.784, 22.146], [6.456, 0.37, 22.629], [4.699, 1.78, 22.145], [9.959, 8.425, 20.065], [9.955, 0.374, 22.632], [9.955, 9.438, 24.164], [9.924, 5.961, 20.572], [4.704, 9.753, 22.34], [8.204, 1.783, 22.15], [4.705, 8.286, 23.736], [1.116, 1.937, 20.009], [8.404, 1.906, 20.072], [1.201, 3.032, 23.736], [6.47, 4.795, 18.561], [6.448, 4.181, 24.159], [1.161, 7.22, 20.008], [6.362, 9.937, 18.649], [9.777, 4.524, 19.048], [8.206, 8.286, 23.736], [1.174, 5.583, 18.737], [6.452, 5.621, 22.635], [2.952, 5.622, 22.641], [4.658, 7.224, 19.988], [4.432, 5.816, 18.405], [1.204, 8.288, 23.741], [9.952, 1.742, 24.106], [6.428, 0.893, 20.458], [2.753, 3.105, 19.965], [8.224, 8.653, 18.198], [9.954, 5.624, 22.642], [8.207, 7.032, 22.154], [3.0, 9.791, 18.695], [2.857, 0.568, 20.475], [5.182, 3.403, 19.063], [8.204, 4.506, 22.349], [8.208, 9.755, 22.343], [3.0, 5.864, 20.514], [2.954, 6.993, 24.112], [7.884, 3.705, 19.527], [2.95, 1.739, 24.097], [1.203, 4.508, 22.354], [6.457, 6.991, 24.106], [9.126, 2.459, 16.552], [2.879, 8.355, 20.166], [4.699, 4.504, 22.344], [8.202, 3.035, 23.736], [9.951, 4.183, 24.168], [4.534, 1.902, 20.066], [6.388, 5.924, 20.367], [1.2, 7.035, 22.158], [1.039, 8.57, 14.105], [6.299, 10.073, 16.556], [8.012, 10.184, 15.71], [1.169, 8.73, 18.229], [4.753, 9.579, 15.528], [3.062, 1.792, 11.837], [7.769, 2.382, 13.537], [1.552, 0.83, 18.244], [7.936, 1.394, 15.088], [8.344, 7.088, 16.624], [2.505, 3.762, 17.266], [2.998, 4.636, 18.915], [1.625, 8.491, 15.997], [2.236, 1.806, 16.466], [4.583, 6.512, 16.453], [1.204, 5.316, 16.503], [6.012, 8.348, 12.235], [4.691, 8.552, 18.394], [3.162, 9.948, 16.522], [6.319, 3.522, 13.877], [2.755, 6.751, 16.404], [0.43, 2.546, 15.56], [10.245, 7.035, 14.033], [6.867, 4.647, 15.491], [9.81, 4.392, 17.014], [7.888, 5.973, 14.752], [8.383, 6.028, 18.563], [6.783, 7.453, 13.796], [6.431, 6.118, 16.986], [4.575, 9.972, 13.777]]}, "run_times": ["melt and quench of 2 cells with the learned potential PET-MAD, 64 runs (174 atoms): 2,272 to 5,808 s each on 4 vCPUs (AMD EPYC, Intel Xeon).", "r²SCAN relaxation, 127 runs (174 atoms): 98 to 1,355 s each on 16 vCPUs (AMD EPYC, Intel Xeon).", "HSE06 single point, 4 runs (174 atoms): 565 to 763 s each on 16 vCPUs (AMD EPYC)."]}